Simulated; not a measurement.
{"formula": "La2WC2", "space_group": "P4_2/mnm", "property": "optical response and colour of a metal", "method": {"name": "r²SCAN", "program": "dft", "known_error": "In our tests on 21 metals, its reflectance near 633 nm missed the measured one by 4 percentage points in the median, but by 19 to 28 in copper, TiN and AuAl₂, and in an earlier test by 38 in VN."}, "notes": ["The spectrum is that of independent particles, without local fields or spin–orbit coupling. The free electrons' damping isn't calculated, but taken as 0.1 eV. The transitions between bands are smeared by 0.1 eV, and their lifetimes, which would smooth peaks and dips, are left out.", "A reflectance is a flat surface's at normal incidence, and the colour is that of its mirror reflection in daylight. They and ε are means over polarisations. The film is free-standing and has that mean ε, and the sunlight is AM1.5G. The sphere is far smaller than the wavelength, and a value for a range is a mean over photon energy.", "r²SCAN misplaces the f levels of La, so the transitions from or to them are unreliable.", "The lowest plasmon is taken as the first energy at which ε₁ rises through zero with an ε₂ under 2, or under 5 if that zero is sharp. The strongest peak of energy loss can lie far higher. Over 8 eV ε₁ often grazes zero, so the plasmon can be many eV wide, and another zero could have counted. Its energy hasn't been tested against measurement."], "values": {"unscreened_plasma_energy_of_free_electrons_eV": 2.59, "least_unscreened_plasma_energy_over_polarisations_eV": 1.18, "polarisation_of_plasmon_and_onset": "across c", "lowest_plasmon_eV": 14.29, "interband_onset_eV": null, "reflectance_percent": {"450 nm": 44, "550 nm": 50, "633 nm": 51, "650 nm": 51}, "permittivity_at_633_nm": {"ε1": 2.4, "ε2": 19}, "interband_ε2": {"0.5 eV": 21, "0.75 eV": 36, "1 eV": 38, "1.25 eV": 26, "1.5 eV": 22, "2 eV": 19, "3 eV": 12, "5 eV": 9.7}, "colour_CIELAB": {"L*": 76, "a*": -1, "b*": 5, "C*": 5}, "sunlight_absorbed_by_an_opaque_piece_percent": 47, "daylight_through_a_10_nm_film_percent": 26, "width_of_hyperbolic_range_eV": 0.0, "absorption_of_a_small_sphere_in_water_um2_per_um3": {"400 to 700 nm": 16, "700 to 1350 nm": 5.4}, "mean_interband_ε2_from_800_to_2500_nm": 30}, "structure": {"cell": {"a": 5.816, "c": 10.75}, "sites": [["La", "8j", 0.1916, 0.1916, 0.3434], ["W", "4f", 0.1774, 0.1774, 0], ["C", "4c", 0, 0.5, 0], ["C", "4e", 0, 0, 0.136]], "relaxed_in": "r²SCAN", "starting_structure": "a guess, made by putting other elements into another crystal's structure, and relaxing or resizing it with learned potentials"}, "ground_state": {"method": "r²SCAN", "program": "dft", "energy_above_hull_meV_per_atom": 0, "magnetic_order": "none"}, "notes_on_the_results": {"notes": ["The free electrons' plasma energy is 2.59 eV (3.1 across c and 1.2 along c). The plasmon is given for light polarised across c, where the crystal conducts best. That polarisation's ε₁ first rises through zero at 0.56 eV, but with an ε₂ of 26 that is too damped to count as a plasmon. The lowest zero that is sharp, or has little loss, is the plasmon at 14.29 eV.", "Up to 8 eV, the mean ε₂ of the transitions between bands has a local peak of 44 at 0.9 eV. For light polarised across c, the ε₂ of the transitions between bands is already over 1 at 0.3 eV, the lowest energy that is looked at, so no onset is given. A clear window, in which it stays under 1 just above the plasmon, is looked for only where the plasmon lies under 5 eV.", "The absorption of a small sphere of it in water has no strong, clear peak between 0.5 and 5 eV, but rises to 50 μm² per μm³ by 5 eV. The sphere's plasmon needs ε₁ near −3.5 and a small ε₂.", "From 0.95 eV to 1.26 eV, ε₁ is negative for one polarisation and positive for another, and that is the widest of several such stretches. But to count as hyperbolic it has to be larger in size than ε₂ in both, and no such range is 0.05 eV wide. Within that stretch it comes nearest at 1.04 eV, where ε is −3.6 + 35i across c and 9.8 + 34i along c."]}, "run_times": {"this_property": ["r²SCAN single point with independent-particle optics (20 atoms, 192 k-points, 48-point k-mesh for the optics, 312 bands, k·p interpolation between the k-points): 3.8 min on 4 vCPUs (AMD EPYC)."]}}